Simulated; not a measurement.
{"formula": "NbN", "space_group": "Fm-3m", "property": "relaxed structure and ground state", "method": {"name": "rev-vdW-DF2", "program": "VASP 6.6.1", "in_general": "The crystal is relaxed with density functional theory in VASP, a plane-wave PAW code, using rev-vdW-DF2, a nonlocal van der Waals functional, with spin. DFT starts from a learned potential's guess (PET-MAD or PET-OMat) where that lies near the starting structure, and from the starting structure too where the guess goes far. A few collinear magnetic orders are tried wherever a moment survives, and the relaxation keeps the starting symmetry unless such an order lowers it. All this is at 0 K, for perfectly ordered crystals, without zero-point energy, spin–orbit coupling or a Hubbard U. VASP gives the energies, forces and stresses, and our own optimiser moves the atoms and the cell, with the stress corrected for the finite cutoff."}, "values": {"volume_Å3_per_atom": 10.7, "density_g_per_cm3": 8.3, "formation_energy_eV_per_atom": -1.155, "band_gap_eV": 0.0, "magnetic_order": "none"}, "structure": {"cell": {"a": 4.406}, "sites": [["Nb", "4a", 0, 0, 0], ["N", "4b", 0.5, 0.5, 0.5]], "relaxed_in": "rev-vdW-DF2", "starting_structure": "a measured one from the Crystallography Open Database", "before_relaxation": {"space_group": "Fm-3m", "cell": {"a": 4.382}, "sites": [["Nb", "4a", 0, 0, 0], ["N", "4b", 0.5, 0.5, 0.5]]}}, "measured": ["Measured at an unlisted temperature: a = 4.382 Å (Yen et al., Journal of Applied Physics 38, 2268, 1967; COD 1539407). The relaxed volume is 1.6% larger."], "notes_on_the_results": {"notes": ["Relaxed NbN: space group Fm-3m, 2 atoms in the primitive cell, 10.70 Å³ per atom, 8.30 g/cm³", "Neighbours: Nb has 6 N at 2.20 Å and 12 Nb at 3.12 Å [NbN₆ octahedron]. N has 6 Nb at 2.20 Å.", "Formation energy: −1.155 eV per atom, from bcc Nb (space group Im-3m) and N₂ molecules.", "Magnetism: no moments. No lower state came from starting with parallel spins.", "Band gap (rev-vdW-DF2): none, so it is a metal. The density of states at the Fermi level, averaged over about 0.1 eV, is 0.45 per eV per atom."]}, "run_times": {"this_calculation": ["VASP, rev-vdW-DF2 single point, 3 runs (2 atoms, light settings): from 11 s (12×12×12 k-mesh) to 18 s (12×12×12 k-mesh, spin-polarised) on 16 vCPUs, summing to 44 s.", "The learned potential PET-OMat, finite-difference Hessian to precondition DFT's relaxation, 2 runs (2 atoms): 11 s each on 4 vCPUs (AMD EPYC).", "VASP, rev-vdW-DF2 relaxation, 2 runs (2 atoms, 3 steps): 34 s (13×13×13 k-mesh) and 45 s (17×17×17 k-mesh) on 16 vCPUs (AMD EPYC).", "VASP, rev-vdW-DF2 single point with band energies (2 atoms, 2,000 k-points, bands at 177 k-points): 24 s on 16 vCPUs (AMD EPYC).", "Together these used 41 vCPU-minutes."]}}